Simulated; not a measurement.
{"formula": "CaLaY2In4", "space_group": "R-3m", "property": "electric field gradients and quadrupole couplings", "method": {"name": "r²SCAN", "program": "dft", "known_error": "In our tests on 74 crystals, 83 quadrupole couplings of various elements lay typically 10% from the measured ones, and within 25% four times in five, though small ones can be far off."}, "notes": ["The gradients are for atoms at rest. Vzz is the tensor's principal value of largest size. A coupling is the size of eQVzz/h, for the isotope's tabulated quadrupole moment Q (Stone, IAEA, INDC(NDS)-0833, 2021). A site's number counts its element's sites in the structure's order.", "Spin–orbit coupling is left out, which can move the gradients at and beside In. In our tests it moved some heavy elements' by next to nothing, and Bi's in Bi₂Se₃ by over half."], "caution": "Some of these results are doubtful; see the notes after them.", "structure": {"cell": {"a": 5.404, "c": 26.688}, "sites": [["Ca", "3a", 0, 0, 0], ["La", "3b", 0, 0, 0.5], ["Y", "6c", 0, 0, 0.252], ["In", "6c", 0, 0, 0.1238], ["In", "6c", 0, 0, 0.3736]], "relaxed_in": "r²SCAN", "starting_structure": "a calculated one from the Alexandria database"}, "values": {"sites": {"Ca": {"Vzz_1e21_V_per_m2": 0.77, "asymmetry": 0.0, "isotope": "43Ca", "quadrupole_coupling_size_MHz": 0.756, "highest_NQR_line_MHz": 0.162}, "La": {"Vzz_1e21_V_per_m2": -3.39, "asymmetry": 0.0, "isotope": "139La", "quadrupole_coupling_size_MHz": 16.9, "highest_NQR_line_MHz": 3.62}, "Y": {"Vzz_1e21_V_per_m2": -0.35, "asymmetry": 0.0}, "In1": {"Vzz_1e21_V_per_m2": 3.6, "asymmetry": 0.0, "Vzz_axis": "along c (along its bonds to Ca and Y)", "isotope": "115In", "quadrupole_coupling_size_MHz": 67.2, "highest_NQR_line_MHz": 11.2}, "In2": {"Vzz_1e21_V_per_m2": -3.73, "asymmetry": 0.0, "Vzz_axis": "along c (along its bonds to La and Y)", "isotope": "115In", "quadrupole_coupling_size_MHz": 69.7, "highest_NQR_line_MHz": 11.6}}}, "ground_state": {"method": "r²SCAN", "program": "dft", "energy_above_hull_meV_per_atom": 30, "magnetic_order": "none"}, "notes_on_the_results": {"notes": ["By Löwdin's projections, In1's p orbital along the axis of Vzz holds 0.75 electrons, and the two across it 0.76 each on average; In2's p orbital along the axis of Vzz holds 0.80 electrons, and the two across it 0.78 each on average. These counts move charge from anions to cations, so they compare only between sites with like neighbours, and to about 0.03 electron. In our tests an imbalance of under 0.2 electron followed the gradient poorly.", "At Ca, La and Y, a coarser mesh of k-points may change the gradient by up to a quarter, or by 0.04 × 10²¹ V/m² where it is small."]}, "run_times": {"this_property": ["r²SCAN single point with electric field gradients, 2 runs (8 atoms): 11 s (864 k-points) and 17 s (2,025 k-points) on 16 vCPUs (AMD EPYC).", "r²SCAN single point (8 atoms, 500 k-points): 22 s on 4 vCPUs (AMD EPYC).", "Together these used 8.9 vCPU-minutes."]}}